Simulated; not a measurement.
{"formula": "La6As3P2O", "space_group": "C2/m", "property": "plasma frequency and Fermi velocity", "method": {"name": "r²SCAN+rVV10", "program": "The DFT code and BoltzTraP2 26.3.1", "known_error": "In our tests on 28 metals, its plasma frequencies missed the measured ones by 13% in the median and were mostly too high, most of all in the magnets Fe and FeSn, at 1.7 and 2.6 times the measured."}, "notes": ["BoltzTraP2 interpolated the bands from 1453 irreducible k-points. The sums over the Fermi surface are at 300 K, without spin–orbit coupling. The plasma frequency is Drude's, unscreened. All electrons are taken to have one mean free path λ, which isn't calculated. Correlations that make electrons heavier are left out."], "structure": {"cell": {"a": 18.372, "b": 4.238, "c": 8.455, "beta": 103.48}, "sites": [["La", "4i", 0.1571, 0, 0.5818], ["La", "4i", 0.1684, 0, 0.0821], ["La", "4i", 0.4997, 0, 0.7348], ["As", "2a", 0, 0, 0], ["As", "4i", 0.3318, 0, 0.6632], ["P", "4i", 0.3369, 0, 0.1711], ["O", "2c", 0, 0, 0.5]], "relaxed_in": "r²SCAN+rVV10", "starting_structure": "a calculated one from the Alexandria database"}, "values": {"plasma_frequency_eV": 2.78, "rms_fermi_velocity_1e5_m_per_s": 6.16, "resistivity_times_mean_free_path_1e-16_ohm_m2": 39.6, "lowest_plasma_frequency_eV": 2.59, "highest_plasma_frequency_eV": 2.9, "resistivity_times_mean_free_path_along_best_axis_1e-16_ohm_m2": 35.7, "resistivity_times_mean_free_path_along_worst_axis_1e-16_ohm_m2": 46.7}, "ground_state": {"method": "r²SCAN+rVV10", "program": "dft", "energy_above_hull_meV_per_atom": 84, "magnetic_order": "none"}, "notes_on_the_results": {"notes": ["The plasma frequency is 2.90 eV along b, 2.84 at 23° from the normal to the ab plane and 2.59 along [10−1], with a root mean square of 2.78. On their own k-mesh, these sums have 0.21 states per eV and atom at the Fermi level.", "The resistivity times λ is 35.7 × 10⁻¹⁶ Ω m² along b, 37.9 at 19° from the normal to the ab plane and 46.7 at 19° from a, with a harmonic mean of 39.6."]}, "run_times": {"this_property": ["r²SCAN+rVV10 single point with band energies, 7 runs (12 atoms, 160 k-points): from 19 s (bands at 80 k-points) to 1.7 min (bands at 1,453 k-points) on 16 vCPUs (Intel Xeon), summing to 5.3 min.", "BoltzTraP2, band interpolation and Boltzmann transport, 4 runs (12 atoms): from 3 s (2 bands, 80 irreducible k-points) to 10 s (3 bands, 1,453 irreducible k-points) on 4 vCPUs (AMD EPYC), summing to 19 s.", "Together these used 86 vCPU-minutes."]}}